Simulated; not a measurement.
{"formula": "CuSeS", "space_group": "Pmn2_1", "property": "band gap", "method": {"name": "HSE06, without phonons or spin–orbit coupling", "program": "dft", "known_error": "In our tests HSE06 closed several narrow gaps, of up to 0.3 eV, and an optical one of 0.75 eV. A zero can also be false where the real crystal has a lower symmetry."}, "notes": ["The calculation keeps the crystal's symmetry, so it could miss a gap that needs orbitals or charges to order, or atoms to pair."], "structure": {"cell": {"a": 3.677, "b": 4.883, "c": 5.995}, "sites": [["Cu", "2a", 0, 0.224, 0], ["Se", "2a", 0, 0.4299, 0.389], ["S", "2a", 0, 0.0714, 0.6085]], "relaxed_in": "r²SCAN", "starting_structure": "a calculated one from the Open Quantum Materials Database"}, "values": {"band_gap_eV": 0.0}, "measured": ["Measured on CuSSe (phase not stated): band gap 0 eV (a metal, no gap)."], "ground_state": {"method": "r²SCAN", "program": "dft", "energy_above_hull_meV_per_atom": 50, "band_gap_eV": 0.0, "magnetic_order": "none"}, "run_times": {"this_property": ["HSE06 single point with band energies (6 atoms, 180 k-points, bands at 10 k-points): 32 s on 16 vCPUs (Intel Xeon).", "HSE06 single point (6 atoms, 180 k-points): 19 s on 16 vCPUs (AMD EPYC).", "Together these used 14 vCPU-minutes."]}}